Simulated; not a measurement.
{"formula": "C17H14ClFN2O", "space_group": "P-1", "property": "electric field gradients and quadrupole couplings", "method": {"name": "r²SCAN+rVV10", "program": "dft", "known_error": "In our tests on 74 crystals, 83 quadrupole couplings of various elements lay typically 10% from the measured ones, and within 25% four times in five, though small ones can be far off."}, "notes": ["The gradients are for atoms at rest. Vzz is the tensor's principal value of largest size. A coupling is the size of eQVzz/h, for the isotope's tabulated quadrupole moment Q (Stone, IAEA, INDC(NDS)-0833, 2021). A site's number counts its element's sites in the structure's order.", "Our tests had no ²H, and no ¹⁴N in a molecule. Where water or a CH₃, NH₃ or NH₄ group turns, a measured coupling is an average, and can be far smaller.", "The remaining notes are on the crystal's structure and ground state.", "In a crystal of molecules, the gap in r²SCAN+rVV10 was typically 35 to 45% narrower than by G₀W₀ in our tests."], "caution": "Some of these results are doubtful; see the notes after them.", "structure": {"cell": {"a": 7.834, "b": 9.519, "c": 10.489, "alpha": 71.24, "beta": 73.47, "gamma": 78.96}, "sites": [["C", "2i", 0.021, 0.164, 0.0961], ["C", "2i", 0.0236, 0.4289, 0.7269], ["C", "2i", 0.0445, 1.0027, 0.321], ["C", "2i", 0.051, 0.41, 0.2992], ["C", "2i", 0.0983, 0.0689, 0.6719], ["C", "2i", 0.1028, 0.1216, 0.2069], ["C", "2i", 0.1201, 0.9072, 0.8997], ["C", "2i", 0.1802, 0.0212, 0.7819], ["C", "2i", 0.2465, 0.2088, 0.2039], ["C", "2i", 0.3526, 0.3874, 0.9908], ["C", "2i", 0.3443, 0.546, 0.3708], ["C", "2i", 0.3675, 0.6026, 0.7787], ["C", "2i", 0.3986, 0.229, 0.072], ["C", "2i", 0.4134, 0.4029, 0.4337], ["C", "2i", 0.4204, 0.6113, 0.2329], ["C", "2i", 0.4346, 0.4583, 0.8466], ["C", "2i", 0.4425, 0.6716, 0.6412], ["H", "2i", 0.0644, 0.2562, 0.006], ["H", "2i", 0.0477, 0.3987, 0.6311], ["H", "2i", 0.0639, 0.6449, 0.1893], ["H", "2i", 0.1081, 0.966, 0.4072], ["H", "2i", 0.1435, 0.1594, 0.5811], ["H", "2i", 0.1521, 0.4164, 0.7534], ["H", "2i", 0.1827, 0.8742, 0.9862], ["H", "2i", 0.2335, 0.607, 0.4276], ["H", "2i", 0.2945, 0.1617, 0.2985], ["H", "2i", 0.2526, 0.6578, 0.8367], ["H", "2i", 0.3571, 0.3506, 0.5421], ["H", "2i", 0.4067, 0.1475, 0.0172], ["H", "2i", 0.3859, 0.7822, 0.5916], ["H", "2i", 0.5289, 0.2195, 0.0948], ["O", "2i", -0.0058, 0.6838, 0.5886], ["N", "2i", 0.1723, 0.3667, 0.1932], ["N", "2i", 0.2293, 0.4613, 0.0636], ["Cl", "2i", 0.3643, 0.1054, 0.7727], ["F", "2i", 0.348, 0.7498, 0.1734]], "relaxed_in": "r²SCAN+rVV10", "starting_structure": "a measured one from the Crystallography Open Database"}, "values": {"sites": {"C1": {"Vzz_1e21_V_per_m2": 2.71, "asymmetry": 0.09}, "C2": {"Vzz_1e21_V_per_m2": 0.98, "asymmetry": 0.52}, "C3": {"Vzz_1e21_V_per_m2": 3.02, "asymmetry": 0.04}, "C4": {"Vzz_1e21_V_per_m2": 3.26, "asymmetry": 0.79}, "C5": {"Vzz_1e21_V_per_m2": 2.72, "asymmetry": 0.28}, "C6": {"Vzz_1e21_V_per_m2": 2.48, "asymmetry": 0.49}, "C7": {"Vzz_1e21_V_per_m2": 2.47, "asymmetry": 0.25}, "C8": {"Vzz_1e21_V_per_m2": -3.63, "asymmetry": 0.8}, "C9": {"Vzz_1e21_V_per_m2": 3.04, "asymmetry": 0.34}, "C10": {"Vzz_1e21_V_per_m2": 2.18, "asymmetry": 0.37}, "C11": {"Vzz_1e21_V_per_m2": 2.55, "asymmetry": 0.3}, "C12": {"Vzz_1e21_V_per_m2": 3.05, "asymmetry": 0.3}, "C13": {"Vzz_1e21_V_per_m2": 1.17, "asymmetry": 0.53}, "C14": {"Vzz_1e21_V_per_m2": 3.24, "asymmetry": 0.06}, "C15": {"Vzz_1e21_V_per_m2": -4.37, "asymmetry": 0.93}, "C16": {"Vzz_1e21_V_per_m2": 1.66, "asymmetry": 0.65}, "C17": {"Vzz_1e21_V_per_m2": 2.77, "asymmetry": 0.12}, "H1": {"Vzz_1e21_V_per_m2": 2.85, "asymmetry": 0.08, "isotope": "2H", "quadrupole_coupling_size_MHz": 0.197, "highest_NQR_line_MHz": 0.152}, "H2": {"Vzz_1e21_V_per_m2": 2.77, "asymmetry": 0.03, "isotope": "2H", "quadrupole_coupling_size_MHz": 0.192, "highest_NQR_line_MHz": 0.145}, "H3": {"Vzz_1e21_V_per_m2": 2.85, "asymmetry": 0.03, "isotope": "2H", "quadrupole_coupling_size_MHz": 0.197, "highest_NQR_line_MHz": 0.149}, "H4": {"Vzz_1e21_V_per_m2": 2.86, "asymmetry": 0.06, "isotope": "2H", "quadrupole_coupling_size_MHz": 0.197, "highest_NQR_line_MHz": 0.151}, "H5": {"Vzz_1e21_V_per_m2": 2.82, "asymmetry": 0.05, "isotope": "2H", "quadrupole_coupling_size_MHz": 0.195, "highest_NQR_line_MHz": 0.149}, "H6": {"Vzz_1e21_V_per_m2": 2.77, "asymmetry": 0.02, "isotope": "2H", "quadrupole_coupling_size_MHz": 0.191, "highest_NQR_line_MHz": 0.144}, "H7": {"Vzz_1e21_V_per_m2": 2.86, "asymmetry": 0.07, "isotope": "2H", "quadrupole_coupling_size_MHz": 0.197, "highest_NQR_line_MHz": 0.151}, "H8": {"Vzz_1e21_V_per_m2": 2.67, "asymmetry": 0.06, "isotope": "2H", "quadrupole_coupling_size_MHz": 0.185, "highest_NQR_line_MHz": 0.141}, "H9": {"Vzz_1e21_V_per_m2": 2.72, "asymmetry": 0.04, "isotope": "2H", "quadrupole_coupling_size_MHz": 0.188, "highest_NQR_line_MHz": 0.143}, "H10": {"Vzz_1e21_V_per_m2": 2.85, "asymmetry": 0.05, "isotope": "2H", "quadrupole_coupling_size_MHz": 0.197, "highest_NQR_line_MHz": 0.15}, "H11": {"Vzz_1e21_V_per_m2": 2.88, "asymmetry": 0.05, "isotope": "2H", "quadrupole_coupling_size_MHz": 0.199, "highest_NQR_line_MHz": 0.152}, "H12": {"Vzz_1e21_V_per_m2": 2.77, "asymmetry": 0.03, "isotope": "2H", "quadrupole_coupling_size_MHz": 0.192, "highest_NQR_line_MHz": 0.145}, "H13": {"Vzz_1e21_V_per_m2": 2.89, "asymmetry": 0.06, "isotope": "2H", "quadrupole_coupling_size_MHz": 0.2, "highest_NQR_line_MHz": 0.153}, "H14": {"Vzz_1e21_V_per_m2": 2.73, "asymmetry": 0.03, "isotope": "2H", "quadrupole_coupling_size_MHz": 0.189, "highest_NQR_line_MHz": 0.143}, "O": {"Vzz_1e21_V_per_m2": -14.9, "asymmetry": 0.23, "isotope": "17O", "quadrupole_coupling_size_MHz": 9.22, "highest_NQR_line_MHz": 2.74}, "N1": {"Vzz_1e21_V_per_m2": -9.28, "asymmetry": 0.5, "isotope": "14N", "quadrupole_coupling_size_MHz": 4.58, "highest_NQR_line_MHz": 4.02}, "N2": {"Vzz_1e21_V_per_m2": -10.1, "asymmetry": 0.47, "isotope": "14N", "quadrupole_coupling_size_MHz": 4.98, "highest_NQR_line_MHz": 4.32}, "Cl": {"Vzz_1e21_V_per_m2": 34.1, "asymmetry": 0.12, "Vzz_axis": "towards a neighbouring C", "isotope": "35Cl", "quadrupole_coupling_size_MHz": 67.4, "highest_NQR_line_MHz": 33.8}, "F": {"Vzz_1e21_V_per_m2": 27.2, "asymmetry": 0.2}}}, "ground_state": {"method": "r²SCAN+rVV10", "program": "dft", "energy_above_hull_meV_per_atom": 278, "magnetic_order": "none"}, "notes_on_the_results": {"notes": ["By Löwdin's projections, Cl's p orbital along the axis of Vzz holds 1.29 electrons, and the two across it 1.94 each on average. These counts move charge from anions to cations, so they compare only between sites with like neighbours, and to about 0.03 electron. In our tests such counts followed large changes of a gradient, but not always those of about 10%.", "Where the asymmetry is near 1, Vzz's sign and axis say little.", "The remaining notes are on the crystal's structure and ground state.", "Its volume ends 9% smaller than in the measured structure from which it began. The calculation leaves out thermal and zero-point expansion."]}, "run_times": {"this_property": ["r²SCAN+rVV10 single point with electric field gradients (72 atoms, 60 k-points): 23 s on 16 vCPUs (AMD EPYC).", "r²SCAN+rVV10 single point (72 atoms, 60 k-points): 30 s on 16 vCPUs (AMD EPYC).", "Together these used 14 vCPU-minutes."]}}